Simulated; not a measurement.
{"series": "Guests put into the same voids of amorphous Hf₄₁Si₁₁N₄₈, in which only the guest changes", "guest": "Ir", "host": "amorphous Hf₄₁Si₁₁N₄₈", "what": "One extra Ir atom, put in turn into each cell's roomiest void and the roomiest that lies 4.5 Å or more from that, and the lowest way that was found out of the place in which it comes to rest. That can be the site of a host atom, which it has pushed away. These are single hops, often uphill or with neighbours moving too, and not a path across the film.", "method": "Plane-wave PAW DFT in our DFT code, in neutral cells at the host's own lattice, with a Gaussian smearing of 0.1 eV and no vibrational terms. r²SCAN relaxed the atoms to about 0.025 eV/Å, and ran climbing-image elastic bands to 0.06, at the one k-point (¼, ¼, ¼) and without the program's default test that a top has only one unstable direction. Its energies are single points with a search for lower electronic states, on a shifted 2×2×2 mesh, with a smooth cutoff centred on 570 eV, and are extrapolated to no smearing. PBEsol and RPBE have the same structures, scaled to the host's volume in that functional, with no relaxation or search of their own, so a very low barrier can come out negative. They start from r²SCAN's state, or for a foreign guest from V to Ni afresh, with a moment on it.", "search": "The learned potential PET-MAD-S 1.6 let the guest fall, up to six times, to any lower state that it found within 2 Å or behind a barrier under 0.3 eV. It then pulled it in up to 16 directions until it rested in a well 2 Å or more away, and relaxed up to six of those paths. r²SCAN ran up to four of the lowest. From r²SCAN's start, another learned potential then made bands to up to 32 points around the guest, and r²SCAN ran up to three of the lowest. Where r²SCAN met a lower start, both searches proposed again from there, for up to six rounds in all. r²SCAN's lowest band from the last start that moves the guest 1.8 Å or more is given, with any that ends in a well preferred. In 3 of the voids a like guest's result pointed to a much lower path or site, so its path, or its whole structure with this guest in its place, was tried too, with more rounds from any lower start. ", "definitions": "The solution energy is the cell's with the guest, less the host's and that of an atom of the guest's element. Where the host relaxed to a lower state once the guest was taken out, that state is the reference (host_settled_by_eV). The barrier is the path's top over its start, and the top over the element is the sum of those two. Any settling of the glass along the path counts in its top and end. An element's reference is its crystal, relaxed in each functional: face-centred cubic Ir. A rate is (kT/h) exp(−barrier/kT), with that prefactor assumed, for a guest that is already at the start. It ignores the hop back, and so is no rate of diffusion. Neighbours lie within 0.45 Å of the sum of the two covalent radii. Charges and volumes are Bader's, and are null where the program warned of unstable basins at or beside the guest, and for Be, whose charges proved erratic. Moments are Hirshfeld's, and in a host that is otherwise no magnet a small one on the cell alone may be an artefact. atoms_near lists those within 3.6 Å of the guest, by their x, y and z from it in Å. band is at the one k-point, and gives each image's distance of the guest from its start in Å, and its energy in eV. Of the other bands, an unfinished one was usually stopped as too high, so its top is no saddle, and one to no well ends under 0.05 eV below its top. band's_warnings are the program's own codes. estimated_change_at_a_relaxed_volume_eV comes from the pressures and the bulk modulus, and isn't included in any value.", "lab_check": "This missed its check. It rests on three loose measurements of Cu's activation energy, with a mark of 25% on average. The last probably includes the energy of solution, and our mean top over the element is 58% under it. We found no value that we could use for amorphous Ta–N, Ta–Si–N, Ti–Si–N, W–N or a carbide. In 32 scored cases in metallic glasses the same barrier was on average 53% off, and too low in all. So these single hops' barriers and rates shouldn't be taken for those of long-range diffusion. No solution energy was checked.", "known_errors": "Sites differ, so in nitrides and carbides a case's mean solution energy has a standard error of about 0.24 eV (34% of its typical size), and its mean barrier one of 0.23 eV (18%). In other hosts those are 0.16 eV (26%) and 0.18 eV (16%). A missed path leaves a barrier too high, and a missed site leaves a solution energy too high and usually its barrier too low. A settling of the glass that no run exposed counts as binding, and leaves a solution energy too low. The later rounds of the search lowered the first round's top by over 0.1 eV in 161 of 791 voids. In 5% of hops the motion across the top is chiefly the host's, so the barrier of the guest's own step may differ. In 15 cases, a search twice as hard from another seed moved 90 solution energies by a mean of 0.24 eV (31% of their mean size): 22 down and 14 up by over 0.1 eV, and at worst by 2.0. It moved 88 barriers by a mean of 0.29 eV (22% of their mean size): 22 down and 24 up by over 0.1 eV, and at worst by 2.5. It moved those 15 cases' mean barriers by a mean of 0.16 eV (12% of their mean size). Going from the one k-point to the mesh moved 1309 barriers of voids and vacancies by a mean of 0.05 eV (5% of their mean size), and a 3×3×3 mesh then moved 16 voids' barriers by a mean of 0.02 eV (1% of their mean size). VASP's r²SCAN, on the same structures, differed from 23 barriers by a mean of 0.005 eV (0.5% of their mean size). The test of a top's order left 13 voids' barriers unchanged, 12 of them in metallic glasses. Three more, in trial cells of nitrides, gave no comparison, as the repeat found a lower start. No larger cell was tried.", "the_host": {"cells": "3 periodic cells with no surface, chosen from four or five for a low energy and no strong Bragg peak, though so small a cell can be partly ordered or demixed. Learned potentials quenched them from the melt (NEP89, under 1 GPa, at about 600 K/ps; PET-MAD-S 1.6 at about 300 K/ps), with springs to keep hot anions from pairing. The learned PET-MAD-S 1.6 annealed each briefly and kept whichever of 430 or more local disturbances, swaps of unlike atoms among them, lowered it, and r²SCAN relaxed it to about zero stress. Such a glass can still settle further, and a deposited film can be more porous, less pure or crystalline.", "atoms_in_a_cell": {"Hf": 46, "N": 54, "Si": 12}, "in_r²SCAN_without_spin": {"density_g_cm3": 9.89, "one_cell's_rough_bulk_modulus_GPa": 170, "states_at_the_Fermi_level_per_eV_and_atom": 0.15, "mean_Bader_charges_e": {"Hf": 2.19, "N": -1.85, "Si": -0.09}}}, "over_the_voids": {"solution_energy_eV": {"count": 6, "mean": {"PBEsol": -0.8, "RPBE": -0.62}, "r²SCAN's_range": [-2.12], "r²SCAN's_standard_error": 0.42, "methods'_agreement_beyond_0.05_eV": {"on_each_member's_sign": {"agree": 6, "disagree": 0}, "on_each_pair's_order": {"agree": 15, "disagree": 0}}}, "barrier_eV": {"count": 6, "mean": {"r²SCAN": 1.88, "PBEsol": 1.82, "RPBE": 1.68}, "r²SCAN's_range": [0.84, 3.89], "r²SCAN's_standard_error": 0.47, "methods'_agreement_beyond_0.05_eV": {"on_each_member's_sign": {"agree": 6, "disagree": 0}, "on_each_pair's_order": {"agree": 14, "disagree": 0, "too_close_to_tell": 1}}}, "top_over_the_element_eV": {"count": 6, "mean": {"r²SCAN": 0.95, "PBEsol": 1.01, "RPBE": 1.06}, "r²SCAN's_range": [-0.5, 2.66], "r²SCAN's_standard_error": 0.51, "methods'_agreement_beyond_0.05_eV": {"on_each_member's_sign": {"agree": 6, "disagree": 0}, "on_each_pair's_order": {"agree": 14, "disagree": 0, "too_close_to_tell": 1}}}}, "voids": [{"cell": 1, "took_the_site_of_a_host_atom": "Si", "solution_energy_eV": {"r²SCAN": -1.76, "PBEsol": -1.51, "RPBE": -1.33}, "barrier_eV": {"r²SCAN": 1.26, "PBEsol": 1.19, "RPBE": 1.08}, "top_over_the_element_eV": {"r²SCAN": -0.5, "PBEsol": -0.32, "RPBE": -0.25}, "end_over_start_eV": {"r²SCAN": 0.94, "PBEsol": 0.9, "RPBE": 0.72}, "log10_of_the_hop's_rate_per_s": {"100 °C": {"r²SCAN": -4.2, "PBEsol": -3.2, "RPBE": -1.7, "spread": 2.5}, "400 °C": {"r²SCAN": 3.7, "PBEsol": 4.2, "RPBE": 5.1, "spread": 1.4}}, "in_r²SCAN": {"start's_distance_from_the_void_Å": 2.3, "at_the_start": {"neighbours": {"Hf": {"count": 5, "shortest_Å": 2.61, "mean_Å": 3.02}, "Si": {"count": 3, "shortest_Å": 2.3, "mean_Å": 2.33}}, "charge_e": -2.36, "volume_Å³": 29.4, "moment_μB": 0.0}, "host_atoms_displaced_over_1_Å_at_the_start": {"Hf": 2, "N": 1, "Si": 2}, "rise_in_the_cell's_pressure_on_insertion_GPa": 0.14, "estimated_change_at_a_relaxed_volume_eV": {"solution_energy": 0.0, "barrier": 0.0}, "at_the_top": {"neighbours": {"Hf": {"count": 4, "shortest_Å": 2.82, "mean_Å": 3.01}, "Si": {"count": 4, "shortest_Å": 2.3, "mean_Å": 2.43}}, "charge_e": -2.07, "volume_Å³": 25.8, "moment_μB": 0.0}, "moving_most_across_the_top": "the guest", "at_the_end": {"neighbours": {"Hf": {"count": 5, "shortest_Å": 2.67, "mean_Å": 3.11}, "Si": {"count": 5, "shortest_Å": 2.38, "mean_Å": 2.53}}, "charge_e": -1.81, "volume_Å³": 23.9, "moment_μB": 0.0}, "jump_Å": 3.57, "neighbours_left_behind": 6, "other_atoms_that_moved_over_1_Å": ["Si 1.3", "Si 1.2"], "band": [[0.0, 0.0], [0.2, 0.43], [0.9, 1.27], [1.7, 1.1], [2.1, 1.09], [2.4, 0.69], [2.7, 0.72], [2.5, 0.84], [2.6, 0.94], [3.4, 0.96], [3.6, 0.87]], "band's_warnings": ["neb_end_point"], "other_bands'_tops_eV": ["1.27", "1.27", "1.34", "2.00 (unfinished)", "2.26 (unfinished)"], "moved_with_spin": false, "rise_in_the_cell's_pressure_from_start_to_top_GPa": 0.19}}, {"cell": 1, "took_the_site_of_a_host_atom": "Si", "solution_energy_eV": {"r²SCAN": -2.12, "PBEsol": -1.84, "RPBE": -1.81}, "barrier_eV": {"r²SCAN": 2.65, "PBEsol": 2.3, "RPBE": 2.31}, "top_over_the_element_eV": {"r²SCAN": 0.53, "PBEsol": 0.46, "RPBE": 0.49}, "end_over_start_eV": {"r²SCAN": 0.55, "PBEsol": 0.44, "RPBE": 0.47}, "log10_of_the_hop's_rate_per_s": {"100 °C": {"r²SCAN": -22.9, "PBEsol": -18.1, "RPBE": -18.3, "spread": 4.8}, "400 °C": {"r²SCAN": -6.7, "PBEsol": -4.0, "RPBE": -4.1, "spread": 2.7}}, "in_r²SCAN": {"start's_distance_from_the_void_Å": 2.7, "at_the_start": {"neighbours": {"Hf": {"count": 6, "shortest_Å": 2.73, "mean_Å": 3.01}, "Si": {"count": 3, "shortest_Å": 2.32, "mean_Å": 2.4}}, "charge_e": -2.4, "volume_Å³": 28.0, "moment_μB": 0.0}, "host_atoms_displaced_over_1_Å_at_the_start": {"Si": 2}, "rise_in_the_cell's_pressure_on_insertion_GPa": 0.51, "estimated_change_at_a_relaxed_volume_eV": {"solution_energy": -0.01, "barrier": -0.08}, "at_the_top": {"neighbours": {"Hf": {"count": 5, "shortest_Å": 2.83, "mean_Å": 3.27}, "Si": {"count": 5, "shortest_Å": 2.25, "mean_Å": 2.45}}, "charge_e": -2.05, "volume_Å³": 24.8, "moment_μB": 0.0, "cell's_moment_μB": 0.6}, "moving_most_across_the_top": "the guest", "at_the_end": {"neighbours": {"Hf": {"count": 5, "shortest_Å": 2.96, "mean_Å": 3.05}, "Si": {"count": 4, "shortest_Å": 2.31, "mean_Å": 2.38}}, "charge_e": -2.39, "volume_Å³": 25.8, "moment_μB": 0.0}, "jump_Å": 2.11, "neighbours_left_behind": 4, "other_atoms_that_moved_over_1_Å": ["Si 2.6"], "band": [[0.0, 0.0], [0.1, 1.02], [0.1, 1.45], [0.3, 1.02], [0.7, 1.52], [1.4, 2.68], [2.2, 2.07], [2.5, 0.92], [2.5, 0.39], [2.4, 0.46], [2.1, 0.53]], "band's_warnings": ["neb_end_point"], "other_bands'_tops_eV": ["2.77", "3.26", "2.93 (unfinished)", "2.93 (unfinished)", "2.96 (unfinished)"], "moved_with_spin": false, "rise_in_the_cell's_pressure_from_start_to_top_GPa": 1.18}}, {"cell": 2, "solution_energy_eV": {"PBEsol": 0.29, "RPBE": 0.51}, "end_over_start_eV": {"PBEsol": 1.55, "RPBE": 1.11}, "log10_of_the_hop's_rate_per_s": {"100 °C": {"r²SCAN": -5.4, "PBEsol": -10.5, "RPBE": -3.7, "spread": 6.8}, "400 °C": {"r²SCAN": 3.0, "PBEsol": 0.2, "RPBE": 3.9, "spread": 3.7}}, "in_r²SCAN": {"start's_distance_from_the_void_Å": 0.9, "at_the_start": {"neighbours": {"Hf": {"count": 7, "shortest_Å": 2.57, "mean_Å": 3.05}, "N": {"count": 3, "shortest_Å": 2.14, "mean_Å": 2.19}}, "charge_e": -0.51, "volume_Å³": 23.5, "moment_μB": 0.0}, "host_atoms_displaced_over_1_Å_at_the_start": {}, "rise_in_the_cell's_pressure_on_insertion_GPa": 0.58, "estimated_change_at_a_relaxed_volume_eV": {"solution_energy": -0.01, "barrier": -0.09}, "at_the_top": {"neighbours": {"Hf": {"count": 7, "shortest_Å": 2.46, "mean_Å": 2.92}, "N": {"count": 3, "shortest_Å": 2.24, "mean_Å": 2.41}}, "charge_e": -1.05, "volume_Å³": 25.3, "moment_μB": 0.0, "atoms_near": "N -1.80 -1.18 0.61; Hf -1.86 -0.46 -1.54; N 1.01 -0.38 2.21; Hf 1.20 1.90 -1.08; N 1.92 -1.66 0.02; Hf 0.10 -2.32 1.22; Hf 0.46 1.68 2.00; N 2.71 1.16 0.25; Hf -2.58 0.23 1.80; N 0.53 3.27 0.37; Hf 3.23 -0.53 -1.15; N 2.26 0.55 -2.63; N -1.55 2.30 2.25; N -1.06 0.43 -3.39; Hf 3.07 -0.44 1.81"}, "moving_most_across_the_top": "the guest", "at_the_end": {"neighbours": {"Hf": {"count": 5, "shortest_Å": 2.51, "mean_Å": 2.62}, "N": {"count": 2, "shortest_Å": 2.14, "mean_Å": 2.28}}, "charge_e": -1.16, "volume_Å³": 26.0, "moment_μB": 0.0}, "jump_Å": 2.27, "neighbours_left_behind": 7, "other_atoms_that_moved_over_1_Å": [], "band": [[0.0, 0.0], [0.1, -0.02], [0.3, 0.63], [0.5, 0.53], [0.7, 0.72], [0.9, 0.78], [1.2, 0.97], [1.4, 1.18], [1.8, 1.4], [2.2, 1.33], [2.3, 1.28]], "band's_warnings": ["neb_end_point"], "other_bands'_tops_eV": ["1.40", "1.40", "1.40", "1.67", "1.96 (unfinished)", "1.99 (unfinished)", "3.10 (unfinished)"], "moved_with_spin": false, "rise_in_the_cell's_pressure_from_start_to_top_GPa": 1.3}}, {"cell": 2, "solution_energy_eV": {"PBEsol": 0.38, "RPBE": 0.56}, "barrier_eV": {"PBEsol": 1.65, "RPBE": 1.18}, "top_over_the_element_eV": {"PBEsol": 2.02, "RPBE": 1.74}, "end_over_start_eV": {"PBEsol": 0.87, "RPBE": 0.62}, "log10_of_the_hop's_rate_per_s": {"100 °C": {"r²SCAN": -4.6, "PBEsol": -9.3, "RPBE": -3.1, "spread": 6.2}, "400 °C": {"r²SCAN": 3.4, "PBEsol": 0.8, "RPBE": 4.3, "spread": 3.5}}, "in_r²SCAN": {"start's_distance_from_the_void_Å": 0.3, "at_the_start": {"neighbours": {"Hf": {"count": 7, "shortest_Å": 2.66, "mean_Å": 2.99}, "N": {"count": 1, "shortest_Å": 2.18, "mean_Å": 2.18}, "Si": {"count": 1, "shortest_Å": 2.31, "mean_Å": 2.31}}, "charge_e": -1.74, "volume_Å³": 26.5, "moment_μB": 0.0}, "host_atoms_displaced_over_1_Å_at_the_start": {"N": 1}, "rise_in_the_cell's_pressure_on_insertion_GPa": 0.5, "estimated_change_at_a_relaxed_volume_eV": {"solution_energy": -0.01, "barrier": -0.1}, "at_the_top": {"neighbours": {"Hf": {"count": 7, "shortest_Å": 2.46, "mean_Å": 2.92}, "N": {"count": 3, "shortest_Å": 2.24, "mean_Å": 2.41}}, "charge_e": -1.05, "volume_Å³": 25.3, "moment_μB": 0.0, "atoms_near": "N -1.80 -1.18 0.61; Hf -1.86 -0.46 -1.54; N 1.01 -0.38 2.21; Hf 1.20 1.90 -1.08; N 1.92 -1.66 0.02; Hf 0.10 -2.32 1.22; Hf 0.46 1.68 2.00; N 2.71 1.16 0.25; Hf -2.58 0.23 1.80; N 0.53 3.27 0.37; Hf 3.23 -0.53 -1.16; N 2.26 0.55 -2.63; N -1.55 2.30 2.25; N -1.06 0.43 -3.39; Hf 3.07 -0.43 1.81"}, "moving_most_across_the_top": "the guest", "at_the_end": {"neighbours": {"Hf": {"count": 7, "shortest_Å": 2.49, "mean_Å": 2.9}, "N": {"count": 3, "shortest_Å": 2.18, "mean_Å": 2.37}}, "charge_e": -1.18, "volume_Å³": 25.1, "moment_μB": 0.0}, "jump_Å": 3.55, "neighbours_left_behind": 6, "other_atoms_that_moved_over_1_Å": ["N 1.3"], "band": [[0.0, 0.0], [0.1, 0.72], [0.2, 0.9], [0.5, 0.87], [1.4, 0.61], [1.7, 0.69], [2.1, 0.7], [2.9, 1.18], [3.2, 1.3], [3.5, 0.88], [3.5, 0.66]], "other_bands'_tops_eV": ["1.56", "1.56", "1.67", "1.87 (unfinished)", "1.88 (unfinished)", "2.56 (unfinished)"], "moved_with_spin": false, "rise_in_the_cell's_pressure_from_start_to_top_GPa": 1.37}}, {"cell": 3, "took_the_site_of_a_host_atom": "N", "solution_energy_eV": {"r²SCAN": -1.11, "PBEsol": -0.86, "RPBE": -0.75}, "barrier_eV": {"r²SCAN": 0.84, "PBEsol": 0.65}, "top_over_the_element_eV": {"PBEsol": -0.21, "RPBE": -0.12}, "end_over_start_eV": {"r²SCAN": 0.42, "PBEsol": 0.2, "RPBE": 0.22}, "log10_of_the_hop's_rate_per_s": {"100 °C": {"r²SCAN": 1.6, "PBEsol": 4.1, "RPBE": 4.4, "spread": 2.8}, "400 °C": {"r²SCAN": 6.9, "PBEsol": 8.3, "RPBE": 8.5, "spread": 1.6}}, "in_r²SCAN": {"start's_distance_from_the_void_Å": 2.0, "at_the_start": {"neighbours": {"Hf": {"count": 7, "shortest_Å": 2.58, "mean_Å": 2.98}, "N": {"count": 1, "shortest_Å": 2.55, "mean_Å": 2.55}, "Si": {"count": 2, "shortest_Å": 2.42, "mean_Å": 2.43}}, "charge_e": -2.07, "volume_Å³": 26.2, "moment_μB": 0.0}, "host_atoms_displaced_over_1_Å_at_the_start": {"N": 1, "Si": 2}, "rise_in_the_cell's_pressure_on_insertion_GPa": 0.83, "estimated_change_at_a_relaxed_volume_eV": {"solution_energy": -0.02, "barrier": -0.02}, "at_the_top": {"neighbours": {"Hf": {"count": 4, "shortest_Å": 2.49, "mean_Å": 2.81}, "Si": {"count": 2, "shortest_Å": 2.38, "mean_Å": 2.55}}, "charge_e": -1.62, "volume_Å³": 29.1, "moment_μB": 0.0, "atoms_near": "Si 1.03 -1.19 1.79; Hf -0.32 -0.91 -2.30; Hf 1.06 2.39 0.28; Si -0.34 1.85 -1.97; Hf -2.11 -1.27 1.30; N -2.07 0.70 2.24; Hf -0.33 0.70 3.23; N 1.37 2.43 -1.89; N 0.79 2.33 2.38; N 3.06 1.71 0.42; N -0.72 0.86 -3.35"}, "moving_most_across_the_top": "the guest", "at_the_end": {"neighbours": {"Hf": {"count": 4, "shortest_Å": 2.56, "mean_Å": 2.83}, "Si": {"count": 2, "shortest_Å": 2.36, "mean_Å": 2.37}}, "charge_e": -1.97, "volume_Å³": 30.6, "moment_μB": 0.0}, "jump_Å": 2.71, "neighbours_left_behind": 7, "other_atoms_that_moved_over_1_Å": ["Si 1.4", "Si 1.3"], "band": [[0.0, 0.0], [0.1, 0.08], [0.2, 0.48], [0.7, 0.71], [1.4, 0.78], [2.2, 0.51], [2.7, 0.39]], "other_bands'_tops_eV": ["0.78", "0.87", "1.13 (unfinished)", "1.14 (unfinished)"], "moved_with_spin": false, "rise_in_the_cell's_pressure_from_start_to_top_GPa": 0.41}}, {"cell": 3, "solution_energy_eV": {"r²SCAN": -1.23, "PBEsol": -1.29, "RPBE": -0.89}, "barrier_eV": {"r²SCAN": 3.89, "PBEsol": 3.39, "RPBE": 3.63}, "top_over_the_element_eV": {"r²SCAN": 2.66, "PBEsol": 2.1, "RPBE": 2.74}, "end_over_start_eV": {"r²SCAN": 3.64, "PBEsol": 3.2, "RPBE": 3.41}, "log10_of_the_hop's_rate_per_s": {"100 °C": {"r²SCAN": -39.7, "PBEsol": -32.9, "RPBE": -36.2, "spread": 6.8}, "400 °C": {"r²SCAN": -16.0, "PBEsol": -12.2, "RPBE": -14.0, "spread": 3.8}}, "in_r²SCAN": {"start's_distance_from_the_void_Å": 1.7, "at_the_start": {"neighbours": {"Hf": {"count": 6, "shortest_Å": 2.67, "mean_Å": 3.05}, "N": {"count": 1, "shortest_Å": 2.21, "mean_Å": 2.21}, "Si": {"count": 2, "shortest_Å": 2.35, "mean_Å": 2.37}}, "charge_e": -1.72, "volume_Å³": 25.1, "moment_μB": 0.0}, "host_atoms_displaced_over_1_Å_at_the_start": {"N": 1, "Si": 1}, "rise_in_the_cell's_pressure_on_insertion_GPa": 0.13, "estimated_change_at_a_relaxed_volume_eV": {"solution_energy": 0.0, "barrier": 0.0}, "at_the_top": {"neighbours": {"Hf": {"count": 7, "shortest_Å": 2.57, "mean_Å": 2.9}, "N": {"count": 3, "shortest_Å": 2.06, "mean_Å": 2.28}}, "charge_e": -0.47, "volume_Å³": 20.2, "moment_μB": 0.0}, "moving_most_across_the_top": "the guest", "at_the_end": {"neighbours": {"Hf": {"count": 7, "shortest_Å": 2.55, "mean_Å": 2.91}, "N": {"count": 3, "shortest_Å": 2.07, "mean_Å": 2.17}}, "charge_e": -0.43, "volume_Å³": 20.4, "moment_μB": 0.0}, "jump_Å": 2.7, "neighbours_left_behind": 4, "other_atoms_that_moved_over_1_Å": [], "band": [[0.0, 0.0], [0.2, 0.31], [0.4, 0.96], [0.9, 2.42], [1.4, 2.62], [1.8, 2.32], [1.8, 2.44], [2.0, 2.82], [2.4, 3.92], [2.7, 3.66]], "other_bands'_tops_eV": ["4.01", "4.04", "4.11", "4.04 (unfinished)", "4.06 (unfinished)"], "proposed_paths_that_gave_no_band": 1, "moved_with_spin": false, "rise_in_the_cell's_pressure_from_start_to_top_GPa": 0.08}}], "run_times": ["a search for paths on the learned potential PET-MAD-S 1.6 (113 atoms): 4,925 s on 16 vCPUs (AMD EPYC).", "r²SCAN relaxations and elastic bands in our DFT code, for a guest in a void, 15 runs (113 atoms): 63 to 152 s each on one H200.", "searches for saddles and their ends with a learned potential, and not DFT, 8 runs (113 atoms): 58 to 123 s each on one shared H100.", "a search for paths on the learned potential PET-MAD-S 1.6, 3 runs (113 atoms): 1,723 to 3,164 s each on 4 vCPUs (AMD EPYC, AMD EPYC 9755).", "searches for lower electronic states, and single points in r²SCAN, PBEsol and RPBE, in our DFT code, 4 runs (113 atoms): 116 to 169 s each on one H200.", "r²SCAN relaxations and elastic bands in our DFT code, for a guest in a void, 6 runs (113 atoms): 19 to 161 s each on one H100.", "searches for lower electronic states, and single points in r²SCAN, PBEsol and RPBE, in our DFT code, 2 runs (113 atoms): 129 to 135 s each on one H100.", "r²SCAN relaxation of an element's crystal in our DFT code (1 atoms): 9 s on 8 vCPUs (AMD EPYC).", "PBEsol relaxation of an element's crystal in our DFT code (1 atoms): 7 s on 8 vCPUs (AMD EPYC).", "RPBE relaxation of an element's crystal in our DFT code (1 atoms): 7 s on 8 vCPUs (AMD EPYC).", "searches for lower electronic states, and single points in r²SCAN, PBEsol and RPBE, in our DFT code, 3 runs (112 atoms): 1,615 to 2,307 s each on 16 vCPUs (AMD EPYC)."]}